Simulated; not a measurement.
{"material": "amorphous Ta₆₁Co₂₂Al₉Si₈", "nominal_atomic_percent": {"Al": 9.0, "Co": 22.0, "Si": 8.0, "Ta": 61.0}, "how_its_cells_were_made": "The learned potential PET-OMat-S 1.0 cooled 6 melts of about 100 atoms (starting temperature 2800 to 3300 K) at 31 to 37 K/ps, with its pressure corrected to DFT's, to 45% of their starting temperature, and then to 300 K in a few ps. VASP, in r²SCAN at one k-point, with collinear spin from a ferromagnetic start, then relaxed each glass's atoms and volume at 0 K. So fast a quench leaves more disorder than a real glass has, and the composition may really crystallise or unmix.", "cell": "Number 5 of 6. One cell's values scatter about the glass's.", "atoms_in_the_cell": {"Al": 9, "Co": 22, "Si": 8, "Ta": 61}, "structure": {"method": "A learned potential's quench, relaxed in r²SCAN by VASP.", "cubic_cell_side_angstrom": 11.648, "positions_angstrom": {"Al": [[1.01, 9.23, 10.49], [11.43, 0.2, 2.73], [3.09, 7.46, 2.45], [5.28, 8.43, 9.77], [4.33, 1.45, 4.62], [2.46, 1.49, 8.56], [1.47, 5.11, 9.45], [9.81, 3.72, 11.55], [6.6, 4.62, 9.6]], "Co": [[0.91, 0.14, 10.18], [0.11, 5.09, 0.23], [0.1, 7.02, 9.86], [7.94, 2.7, 10.57], [10.09, 0.17, 4.75], [11.25, 7.05, 2.26], [6.73, 0.9, 3.2], [4.09, 9.68, 2.24], [5.17, 10.36, 0.07], [0.06, 10.63, 0.57], [3.2, 2.59, 2.18], [7.56, 8.22, 4.04], [9.27, 10.42, 1.03], [2.83, 2.39, 6.41], [5.93, 2.17, 9.49], [9.67, 6.2, 11.49], [3.36, 8.54, 11.5], [7.6, 9.64, 8.77], [10.01, 2.26, 3.61], [8.25, 5.96, 7.96], [5.66, 7.91, 5.55], [10.42, 8.51, 6.17]], "Si": [[5.32, 8.18, 3.37], [2.86, 10.65, 0.48], [8.84, 0.3, 2.68], [6.7, 10.73, 6.94], [6.92, 5.77, 6.01], [2.58, 7.38, 6.6], [3.29, 3.7, 4.15], [9.72, 4.61, 6.77]], "Ta": [[3.92, 3.75, 8.87], [8.25, 3.81, 4.66], [10.18, 5.08, 9.31], [7.45, 3.34, 7.47], [4.49, 5.88, 10.72], [2.74, 11.4, 6.2], [10.17, 10.75, 9.96], [0.68, 2.7, 10.35], [1.15, 9.23, 2.21], [7.61, 9.6, 11.14], [3.0, 9.03, 4.68], [4.36, 5.23, 1.87], [1.56, 5.15, 2.86], [9.52, 10.65, 7.18], [7.18, 5.15, 0.66], [2.69, 7.52, 9.14], [10.54, 8.41, 0.15], [7.7, 8.16, 6.89], [10.11, 9.19, 3.16], [5.73, 3.22, 3.06], [9.91, 8.17, 8.86], [1.53, 1.14, 0.92], [7.18, 1.27, 5.57], [3.79, 1.25, 10.82], [11.65, 6.41, 7.14], [5.19, 3.74, 5.95], [2.32, 4.86, 6.34], [4.98, 6.24, 7.73], [0.75, 7.42, 4.58], [1.72, 6.81, 0.24], [4.45, 9.23, 7.26], [7.17, 0.73, 0.16], [11.63, 3.08, 1.89], [9.91, 2.04, 6.28], [8.17, 10.38, 4.76], [6.8, 5.82, 3.39], [10.08, 1.91, 9.21], [9.43, 6.65, 4.83], [1.14, 2.02, 4.59], [3.04, 10.48, 9.28], [11.28, 4.4, 4.76], [8.19, 2.75, 1.84], [8.37, 7.54, 1.69], [0.46, 3.38, 7.49], [5.38, 3.19, 0.05], [5.25, 10.61, 4.69], [0.39, 10.41, 4.96], [10.14, 1.06, 0.37], [2.53, 3.96, 0.2], [0.95, 9.28, 7.58], [5.0, 1.13, 7.38], [9.75, 5.08, 2.34], [7.84, 0.75, 8.63], [4.77, 0.56, 1.84], [5.65, 7.79, 0.78], [7.63, 7.0, 10.21], [5.66, 11.14, 9.5], [2.52, 11.49, 3.29], [0.31, 0.47, 7.49], [4.15, 6.14, 4.74], [6.85, 10.1, 2.2]]}}, "density": {"method": "The volume that VASP's r²SCAN gave after the learned potential's quench.", "known_error": "Against 31 measured amorphous metals it was 3% high on average, and its root-mean-square error in a change was 9%.", "g_per_cm3": 13.5}}